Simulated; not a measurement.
{"formula": "MgVCl4", "space_group": "P2/m", "property": "refractive index and optical absorption", "method": {"name": "r²SCAN+U+rVV10 by independent particles, moved to HSE06's gap, without excitons, local fields, phonons or spin–orbit coupling", "program": "dft", "known_error": "We have no test on magnets, and in our tests on 54 other crystals with direct gaps over 1.2 eV, it missed the refractive index measured below the gap by 3% on average."}, "notes": ["In a magnet one shift for all transitions is crude, and those within an ion's own shell, which colour many such crystals, are missing. Local fields would lower the index and the absorption most for light polarised perpendicular to its layers. In our tests on four layered semiconductors, that index less the one within the layers was 0.2 to 0.6 too high, so a large birefringence may be half the real one, and a small one many times too small or of the wrong sign.", "The onsets share the error of HSE06's gap. In our tests on 44 magnetic insulators of 3d metals, HSE06 missed the measured gap, mostly an edge of absorption, by 0.7 eV on average, and was usually too wide.", "The remaining notes are on the crystal's structure and ground state.", "In our tests on five chlorides and bromides, the gap in r²SCAN with a U was up to 1.5 eV too narrow.", "r²SCAN+U+rVV10 can choose the wrong magnetic order, or give one to a crystal that really has none."], "caution": "Some of these results are doubtful; see the notes after them.", "values": {"refractive_index_at_long_wavelengths": 1.78, "electronic_permittivity": 3.16, "refractive_index_at_589_nm": 1.8, "refractive_index_at_589_nm_by_polarisation": {"along c": 1.77, "along a": 1.81, "along b": 1.82}, "birefringence_at_long_wavelengths": 0.049, "birefringence_at_589_nm": 0.054, "abbe_number": 47, "onset_of_direct_absorption_at_1_per_μm_eV": 4.75, "onset_above_band_gap_eV": 0.15, "onset_of_direct_absorption_at_10_per_μm_eV": 5.75, "direct_absorption_at_589_nm_per_μm": 0, "efficiency_of_an_ideal_solar_cell_0.5_μm_thick_by_direct_absorption_percent": 0.0}, "structure": {"cell": {"a": 6.268, "b": 3.596, "c": 5.807, "beta": 89.79}, "sites": [["Mg", "1a", 0, 0, 0], ["V", "1e", 0.5, 0.5, 0], ["Cl", "2m", 0.3331, 0, 0.7626], ["Cl", "2n", 0.1667, 0.5, 0.2364]], "relaxed_in": "r²SCAN+U+rVV10 (U = 1 eV on V)", "starting_structure": "a calculated one from the Alexandria database"}, "ground_state": {"method": "r²SCAN+U+rVV10", "program": "dft", "energy_above_hull_meV_per_atom": 0, "magnetic_order": "antiferromagnetic"}, "notes_on_the_results": {"notes": ["Every transition is moved up by 1.11 eV, which makes the least direct gap 4.60 eV, as in HSE06. That is also its band gap.", "The transition across r²SCAN+U+rVV10's least direct gap is forbidden or nearly so: its Kane energy 2|p|²/m is under 0.01 eV. No transition at that point up to 3.0 eV higher has a mean Kane energy of 1 eV.", "Some polarisation reaches 1 per μm at 4.73 eV, but from 4.88 to 5.41 eV none does, and only at 5.61 eV do they all. The first polarisation lies along b and the last nearly perpendicular to the ab plane, 90° apart. In between, the strongest absorption falls back to 0.00 per μm, at 5.16 eV.", "Up to 12 eV, the mean ε₂, smoothed by 0.1 eV, has peaks of 0.69 at 5.8 eV, 1.9 at 7.4 eV, 3.9 at 8.4 eV and 5.3 at 10.8 eV.", "A weaker band lies below the main absorption, and the onset at 1 per μm may be either's."]}, "run_times": {"this_property": ["HSE06 single point with band energies (12 atoms, 3×3×3 k-mesh, bands at 8 k-points, spin-polarised): 34 s on 16 vCPUs (Intel Xeon).", "r²SCAN+U+rVV10 single point with independent-particle optics (12 atoms, 144 k-points, 36-point k-mesh for the optics, 111 bands, k·p interpolation between the k-points, spin-polarised): 48 s on 16 vCPUs (Intel Xeon).", "r²SCAN+U+rVV10 single point with independent-particle optics (12 atoms, 144 k-points, 1 k-point for the optics, 33 empty bands, spin-polarised): 32 s on 16 vCPUs (Intel Xeon).", "Together these used 30 vCPU-minutes."]}}